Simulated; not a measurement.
{"formula": "Cr7TiO12", "space_group": "P1", "property": "Bader charges", "method": {"name": "r²SCAN+U (U = 1 eV on Cr and 1.4 eV on Ti), with Bader's analysis of the density", "program": "our DFT code", "known_error": "In our tests on over 100 crystals, our DFT code's and VASP's mean charges of an element differed by 0.01 e in the median, and by about 0.3 e at most, in perchlorates, where our DFT code's match a calculation with all the electrons."}, "notes": ["A Bader charge is not an oxidation state: in a salt it's usually smaller, and in an alloy it also counts how the atoms share the space.", "Our own script averages the atoms' charges, and gives any maximum of the density on a bond between two like atoms of a non-metal or metalloid to those atoms.", "The remaining notes are on the crystal's structure and ground state.", "In our tests on oxides, the gap in r²SCAN with a U missed measured ones by 0.5 eV on average, and was about as often too wide as too narrow.", "r²SCAN+U can choose the wrong magnetic order, or give one to a crystal that really has none."], "caution": "The crystal's structure or ground state is in some doubt; see the notes after the results.", "values": {"mean_charges_e": {"Cr": 1.86, "Ti": 2.08, "O": -1.26}, "mean_basin_volumes_Å3": {"Cr": 7.7, "Ti": 7.9, "O": 11.3}}, "structure": {"cell": {"a": 4.989, "b": 5.392, "c": 7.365, "alpha": 96.07, "beta": 90.32, "gamma": 89.75}, "sites": [["Cr", "1a", 0, 0, 0], ["Cr", "1a", -0.0031, 0.0021, 0.5013], ["Cr", "1a", -0.0023, 0.3894, 0.8035], ["Cr", "1a", 0.4969, 0.8925, 0.3081], ["Cr", "1a", 0.4992, 0.8928, 0.8061], ["Cr", "1a", 0.4969, 0.5022, 0.5052], ["Cr", "1a", 0.4992, 0.5024, 0.9975], ["Ti", "1a", -0.0061, 0.3968, 0.2977], ["O", "1a", 0.1597, 0.3455, 0.0487], ["O", "1a", 0.1511, 0.0426, 0.7494], ["O", "1a", 0.1974, 0.7013, 0.4055], ["O", "1a", 0.3021, 0.1981, 0.4046], ["O", "1a", 0.3452, 0.5451, 0.7507], ["O", "1a", 0.3472, 0.8487, 0.0558], ["O", "1a", 0.652, 0.8481, 0.5572], ["O", "1a", 0.6459, 0.543, 0.2518], ["O", "1a", 0.6945, 0.1965, 0.9031], ["O", "1a", 0.8049, 0.6957, 0.903], ["O", "1a", 0.8412, 0.3464, 0.5589], ["O", "1a", 0.8473, 0.0327, 0.2482]], "relaxed_in": "r²SCAN+U (U = 1 eV on Cr and 1.4 eV on Ti)", "starting_structure": "a calculated one from the Materials Project"}, "ground_state": {"method": "r²SCAN+U", "program": "our DFT code", "energy_above_hull_meV_per_atom": 11, "magnetic_order": "ferrimagnetic"}, "notes_on_the_results": {"notes": ["The remaining notes are on the crystal's structure and ground state.", "The lowest calculated mixture of competing phases rests on the fitted energy of Cr, with which that metal's compounds are usually off by 0.1 eV for each of its atoms, and seldom by over 0.3. Alloys and other metal-rich compounds of Cr are left out in r²SCAN+U, and one of them might lower the mixture."]}, "run_times": {"this_property": ["Our DFT code, r²SCAN+U single point with Bader charges (20 atoms, 200 k-points, spin-polarised): 84 s on 16 vCPUs (AMD EPYC)."]}}